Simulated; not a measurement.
{"formula": "Cu3Ag", "space_group": "R-3m", "property": "orbital make-up of the electronic states", "method": {"name": "r²SCAN, with Löwdin's projections of the states", "program": "our DFT code", "known_error": "In our tests on 61 crystals, our DFT code and VASP agreed within 0.05 eV on a centre and 1 point on a share nine times in ten, but another choice of orbitals often changes a share by 10 to 60% of itself, and typically moves a centre by 0.1 eV, or by 0.3 for an early metal's d and 0.7 for a metal's p."}, "notes": ["Our DFT code projects the states on free atoms' orbitals, made orthogonal by Löwdin's method, and our own script averages over energy, so counts and shares are approximate.", "A shell's centre is the mean energy of the middle 80% of its filled states, over all its element's atoms, and its marks are the means around their 10% and 90% points. Its count includes its share of the bonds, so a formally empty shell has one too.", "Energies are from the Fermi level, and states are counted down to −12 eV. A shell may have gaps between its marks, so its centre is a mean and needn't be a level. Weight in a distant band can pull a mark far out, and the centre too.", "Densities of states are of both spins, and are converged to about 5%, except beside narrow peaks and in dips. Those at the Fermi level are averaged over about 0.1 eV, so beside a steep edge they take in its tail."], "caution": "Some of these results are doubtful; see the notes after them.", "structure": {"cell": {"a": 2.669, "c": 25.432}, "sites": [["Cu", "3a", 0, 0, 0], ["Cu", "6c", 0, 0, 0.2557], ["Ag", "3b", 0, 0, 0.5]], "relaxed_in": "r²SCAN", "starting_structure": "a calculated one from the Open Quantum Materials Database"}, "values": {"filled_shells": {"Cu 3d": {"electrons_per_atom": 9.8, "centre_eV": -2.79, "lower_mark_eV": -4.2, "upper_mark_eV": -1.8}, "Ag 4d": {"electrons_per_atom": 9.8, "centre_eV": -5.29, "lower_mark_eV": -6.9, "upper_mark_eV": -3.2}}, "states_at_the_fermi_level_per_eV_per_atom": 0.28, "mean_states_per_eV_per_atom_in_ranges_from_the_fermi_level": {"−1.5 to 0 eV": 0.32, "−0.3 to 0 eV": 0.29, "0 to 0.3 eV": 0.27, "0 to 1.5 eV": 0.26}, "shares_at_the_fermi_level_percent": {"Cu 3d": 26, "Ag 4d": 4, "the rest": 70}, "states_at_the_fermi_level_per_eV_per_atom_of_its_element": {"Cu 3d": 0.094, "Ag 4d": 0.045}}, "ground_state": {"method": "r²SCAN", "program": "our DFT code", "energy_above_hull_meV_per_atom": 114, "magnetic_order": "none"}, "notes_on_the_results": {"notes": ["Within 1.5 eV of the Fermi level the density of states, per eV and atom and averaged over about 0.1 eV, is highest (0.51) at the lower end of that range. Within 1.5 eV of the Fermi level it is lowest (0.24) at the upper end of that range.", "The rest of the states lies in shells that aren't named, such as most elements' outer s, or in no orbital, as between the atoms. At the Fermi level it is so large that the named shells are a poor description. Most metals' empty p shells aren't projected on, so their neighbours' counts and shares take in part of that weight.", "The remaining notes are on the crystal's structure and ground state.", "Another structure of this formula, one from OQMD in space group P4/nmm, lies 57 meV per atom below the crystal."]}, "run_times": {"this_property": ["Our DFT code, r²SCAN single point with density of states (4 atoms, 15×15×15 k-mesh, 28×28×28 k-mesh for the density of states): 28 s on 16 vCPUs (Intel Xeon)."]}}